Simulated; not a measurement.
{"formula": "Ca7TiN6", "space_group": "Ibam", "property": "band gap", "method": {"name": "HSE06, without phonons or spin–orbit coupling, but for the values that name the coupling", "program": "dft", "known_error": "In our tests on 150 semiconductors to which it gave 1 to 4 eV, HSE06 missed the measured gap by 0.3 eV on average, and was up to about 1 eV too narrow in ionic ones."}, "notes": ["Coordinates of k are in the reciprocal axes of the conventional cell."], "values": {"band_gap_eV": 2.19, "gap_type": "indirect", "valence_top_at": "zone-boundary point k = (0, 0, 1)", "conduction_bottom_at": "Γ", "least_direct_gap_eV": 2.51, "least_direct_gap_at": "Γ", "band_gap_with_spin_orbit_eV": 2.19}, "structure": {"cell": {"a": 6.293, "b": 11.444, "c": 12.722}, "sites": [["Ca", "4a", 0, 0, 0.25], ["Ca", "8j", 0.2212, 0.0454, 0], ["Ca", "16k", 0.1264, 0.2779, 0.1258], ["Ti", "4b", 0.5, 0, 0.25], ["N", "8j", 0.1115, 0.8429, 0], ["N", "16k", 0.189, 0.3948, 0.3236]], "relaxed_in": "r²SCAN", "starting_structure": "a calculated one from the Materials Project"}, "ground_state": {"method": "r²SCAN", "program": "dft", "energy_above_hull_meV_per_atom": 27, "band_gap_eV": 1.68, "magnetic_order": "none"}, "notes_on_the_results": {"notes": ["Spin–orbit coupling doesn't change the gap in r²SCAN on this structure, and so is taken not to change HSE06's."]}, "run_times": {"this_property": ["HSE06 single point with band energies (28 atoms, 24 k-points, bands at 1 k-point): 30 s on 16 vCPUs (AMD EPYC).", "r²SCAN+SOC single point with band energies (28 atoms, 24 k-points, with a search for the band edges over many further k-points): 32 s on 16 vCPUs (AMD EPYC).", "Together these used 17 vCPU-minutes.", "Of these, the runs added for a study of the band edges with spin–orbit coupling (methods run: r²SCAN+SOC) used 8.5 vCPU-minutes.", "A calculation may also rest on runs that weren't added for it."]}}